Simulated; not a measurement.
{"formula": "Ce3BeCrS7", "space_group": "P6_3", "property": "orbital make-up of the electronic states", "method": {"name": "r²SCAN, with Löwdin's projections of the states", "program": "our DFT code", "known_error": "In our tests on 61 crystals, our DFT code and VASP agreed within 0.05 eV on a centre and 1 point on a share nine times in ten, but another choice of orbitals often changes a share by 10 to 60% of itself, and typically moves a centre by 0.1 eV, or by 0.3 for an early metal's d and 0.7 for a metal's p."}, "notes": ["Our DFT code projects the states on free atoms' orbitals, made orthogonal by Löwdin's method, and our own script averages over energy, so counts and shares are approximate.", "A shell's centre is the mean energy of the middle 80% of its filled states, over all its element's atoms, and its marks are the means around their 10% and 90% points. Its count includes its share of the bonds, so a formally empty shell has one too.", "The shares of the highest filled and the lowest empty state are means over any states that are degenerate with them. Those within 0.3 eV can differ, since a flatter band nearby can outweigh that state.", "The rest of the states lies in shells that aren't named, such as most elements' outer s, or in no orbital, as between the atoms. Most metals' empty p shells aren't projected on, so their neighbours' counts and shares take in part of that weight.", "The d shell of Ce is wide enough to take in part of the neighbours' states, so its weight in the filled states can be too high.", "These states are calculated without spin–orbit coupling, which would split Ce 4f.", "The remaining notes are on the crystal's structure and ground state.", "r²SCAN leaves the 4f electron of trivalent Ce at the Fermi level, which can make an insulator a metal. A partly filled 4f shell has several states in r²SCAN, and a calculation can end in one that is up to 0.1 eV per atom above the lowest.", "Beside the open 4f shell of trivalent Ce, Eu or Yb, the gap in r²SCAN usually opens at the 4f levels, and was 4 to 8 times too narrow in our tests on five oxides.", "r²SCAN can choose the wrong magnetic order, or give one to a crystal that really has none."], "caution": "The crystal's structure or ground state is in some doubt; see the notes after the results.", "structure": {"cell": {"a": 10.032, "c": 5.989}, "sites": [["Ce", "6c", 0.1442, 0.3905, 0], ["Be", "2b", "1/3", "2/3", 0.4126], ["Cr", "2a", 0, 0, 0.309], ["S", "2b", "1/3", "2/3", 0.7639], ["S", "6c", 0.0829, 0.2185, 0.5622], ["S", "6c", 0.1093, 0.5889, 0.2836]], "relaxed_in": "r²SCAN", "starting_structure": "a calculated one from the Materials Project"}, "values": {"filled_shells": {"Ce 5d": {"electrons_per_atom": 1.7, "centre_eV": null, "lower_mark_eV": null, "upper_mark_eV": -2.1}, "Ce 4f": {"electrons_per_atom": 1.2, "centre_eV": -0.32, "lower_mark_eV": -2.5, "upper_mark_eV": 0.0}, "Cr 3d": {"electrons_per_atom": 4.7, "centre_eV": -3.4, "lower_mark_eV": -6.3, "upper_mark_eV": -1.9}, "S 3p": {"electrons_per_atom": 4.6, "centre_eV": -3.33, "lower_mark_eV": -5.2, "upper_mark_eV": -1.8}}, "shares_within_0.3_eV_of_the_valence_band_top_percent": {"Ce 4f": 96, "Cr 3d": 1, "S 3p": 1, "Ce 5d": 1}, "shares_within_0.3_eV_of_the_conduction_band_bottom_percent": {"Cr 3d": 48, "S 3p": 20, "Ce 4f": 15, "Ce 5d": 12, "the rest": 5}, "shares_of_the_highest_filled_state_percent": {"Ce 4f": 97, "S 3p": 2, "Ce 5d": 1}, "shares_of_the_lowest_empty_state_percent": {"Cr 3d": 49, "Ce 4f": 17, "S 3p": 16, "Ce 5d": 13, "the rest": 4}, "other_spins_edge_below_the_valence_band_top_eV": 1.21, "other_spins_edge_above_the_conduction_band_bottom_eV": 0.11, "top_and_bottom_have_opposite_spins": false}, "ground_state": {"method": "r²SCAN", "program": "our DFT code", "energy_above_hull_meV_per_atom": 23, "magnetic_order": "ferrimagnetic", "kind_of_order_is_decided_in_this_method": false}, "notes_on_the_results": {"notes": ["Part of Ce 5d lies far down, among the s bands, which pull its lower mark down to −12.7 eV, and can pull its centre too, which comes out at −4.54 eV, so neither is given as a value.", "Energies are from the valence-band top, and states are counted down to −12 eV, or −17 for Ce 5d, Cr 3d and S 3p. A shell may have gaps between its marks, so its centre is a mean and needn't be a level. Weight in a distant band can pull a mark far out, and the centre too.", "The remaining notes are on the crystal's structure and ground state.", "The magnetic order is undecided, since the lowest states are too close to rank with confidence.", "In its magnetic order, a distortion shifts atoms by up to 0.01 Å, which is averaged out in the structure that is given."]}, "run_times": {"this_property": ["Our DFT code, r²SCAN single point with density of states (24 atoms, 80 k-points, 490-point k-mesh for the density of states, spin-polarised): 11 min on 16 vCPUs (AMD EPYC)."]}}